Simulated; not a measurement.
{"formula": "Ba3Hf2MoO9", "space_group": "C2/m", "property": "band gap", "method": {"name": "HSE06, without phonons or spin–orbit coupling", "program": "dft", "known_error": "In our one test on a magnet of a 4d or 5d metal HSE06's gap was about 2 eV wider than the measured one, and in 44 magnetic insulators of 3d metals it missed by 0.7 eV on average."}, "notes": ["Those differ slightly, which adds to the error of any difference between the runs, and can by itself fail a check.", "Whether the gap is direct is judged in the zone of the magnetic cell, which is twice as large as the crystal's primitive cell and folds its bands.", "An atomic sphere holds only a third to three quarters of a 4d or 5d ion's spin.", "The remaining notes are on the crystal's structure and ground state.", "The gap in r²SCAN+U may be too narrow, but a U on Mo or W can also open a gap in a crystal that is really a metal.", "r²SCAN+U can choose the wrong magnetic order, or give one to a crystal that really has none.", "With a U, an order of the d orbitals can distort a crystal far more than it really does."], "caution": "Some of these results are doubtful; see the notes after them.", "structure": {"cell": {"a": 10.204, "b": 5.84, "c": 7.188, "beta": 90.74}, "sites": [["Ba", "2a", 0, 0, 0], ["Ba", "4i", 0.3327, 0, 0.664], ["Hf", "4i", 0.333, 0, 0.1683], ["Mo", "2c", 0, 0, 0.5], ["O", "2b", 0, 0.5, 0], ["O", "4e", 0.25, 0.25, 0], ["O", "4i", 0.1698, 0, 0.3343], ["O", "8j", 0.0798, 0.2457, 0.6643]], "relaxed_in": "r²SCAN+U (U = 2.7 eV on Mo)", "starting_structure": "a calculated one from the Alexandria database"}, "values": {"band_gap_eV": 1.28, "gap_type": "direct", "least_direct_gap_eV": 1.28, "band_gap_with_spin_orbit_eV": null, "sizes_of_the_largest_moments_within_atomic_spheres_μB": {"Mo": 1.06}}, "ground_state": {"method": "r²SCAN+U", "program": "dft", "energy_above_hull_meV_per_atom": 5, "band_gap_eV": 1.1, "band_gap_with_spin_orbit_eV": 1.09, "magnetic_order": "antiferromagnetic"}, "notes_on_the_results": {"notes": ["HSE06 can hold up moments and open a false gap in a compound of a 4d or 5d metal that is really a metal, as many ruthenates and molybdates are.", "HSE06 with spin–orbit coupling isn't set up here for magnets. The change that the coupling makes in r²SCAN+U would leave a gap of 1.28 eV, but what it does to this partly filled shell there needn't hold in HSE06.", "The remaining notes are on the crystal's structure and ground state.", "The crystal's relaxation began in space group P-3m1 with 15 atoms in the primitive cell, and didn't keep that symmetry."]}, "run_times": {"this_property": ["HSE06 single point with band energies (30 atoms, 24 k-points, bands at 3 k-points, spin-polarised): 2.8 min on 16 vCPUs (AMD EPYC).", "PBEsol+U single point, 2 runs (30 atoms, 9 k-points, spin-polarised): 16 to 17 s each on 4 vCPUs (AMD EPYC).", "PBEsol+U search for the lowest filling of the orbitals (30 atoms, 9 k-points, spin-polarised, light settings): 81 s on 4 vCPUs (AMD EPYC).", "HSE06 single point with band energies (30 atoms, 24 k-points, bands at 3 k-points, spin-polarised): 7.2 min on 32 vCPUs (AMD EPYC).", "Together these used 4.7 vCPU-hours."]}}